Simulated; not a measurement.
{"formula": "Ba2Ag5Ga5", "space_group": "Amm2", "property": "relaxed structure and formation energy", "method": {"name": "r²SCAN", "program": "dft", "known_error": "On alloys and other crystals with few anions or none in our tests, it missed measured formation enthalpies by 0.05 eV per atom and volumes by 1.5% on average. Its competing phases and elements may have used any of our builds. Put on one zero, their energies agreed within 0.13 meV per atom in nine of ten, but about one magnetic run in fifty ended in another state."}, "notes": ["A learned potential took the relaxation's first steps, and DFT finished it. No distortion of lower symmetry was looked for, except any that an order of spins or orbitals brings, so the crystal may be unstable against one.", "The hull is built from a list of measured and predicted phases of these elements, in the same method. Most of those were relaxed by a learned potential and then loosely by DFT, which in a few left the potential's cell as it was.", "In our tests the cohesive energies of 22 transition metals missed by 0.4 eV per atom on average, and a compound carries its elements' errors in proportion.", "The states at the Fermi level are averaged over about 0.1 eV.", "A label such as Ba1 counts that element's sites, in the structure's order.", "The formation energy is relative to bcc Ba, fcc Ag and α-Ga.", "Our list of phases has no other structure of this formula, so none was compared."], "structure": {"cell": {"a": 5.535, "b": 10.887, "c": 8.775}, "sites": [["Ba", "2a", 0, 0, 0], ["Ba", "2b", 0.5, 0, 0.3541], ["Ag", "2a", 0, 0, 0.6065], ["Ag", "4d", 0, 0.1972, 0.3912], ["Ag", "4e", 0.5, 0.1889, 0.9467], ["Ga", "2b", 0.5, 0, 0.7527], ["Ga", "8f", 0.2503, 0.2064, 0.6663]], "relaxed_in": "r²SCAN", "before_relaxation": {"source": "a calculated one, made by putting other elements into a structure from the Materials Project or the Crystallography Open Database and relaxing it with the learned potential PET-OMat", "space_group": "Amm2", "cell": {"a": 5.573, "b": 10.96, "c": 8.998}, "sites": [["Ba", "2a", 0, 0, 0], ["Ba", "2b", 0.5, 0, 0.3532], ["Ag", "2a", 0, 0, 0.606], ["Ag", "4d", 0, 0.1951, 0.3886], ["Ag", "4e", 0.5, 0.1854, 0.9418], ["Ga", "2b", 0.5, 0, 0.7457], ["Ga", "8f", 0.2499, 0.211, 0.6622]]}}, "values": {"formation_energy_eV_per_atom": -0.298, "energy_above_hull_meV_per_atom": 31, "cohesive_energy_eV_per_atom": 3.02, "band_gap_eV": 0.0, "states_at_fermi_level_per_eV_per_atom": 0.33, "unenhanced_sommerfeld_coefficient_mJ_per_K2_per_mol_of_atoms": 0.78, "density_g_per_cm3": 7.3, "volume_Å3_per_atom": 22.03, "magnetic_order": "none", "dimensions_of_bonding": 3, "is_polar": true, "nearest_neighbours_Å": {"Ag–Ga": 2.63, "Ba–Ag": 3.43}, "neighbours": {"Ba1": "9 Ag (7 at 3.43 to 3.48 and 2 at 4.05 Å), 10 Ga (2 at 3.52, 4 at 3.78 and 4 at 3.94 Å) and 2 Ba at 4.16 Å", "Ba2": "10 Ag (8 at 3.48 to 3.54 and 2 at 4.12 Å), 9 Ga (1 at 3.50, 4 at 3.80 and 4 at 3.85 Å) and 2 Ba at 4.16 Å", "Ag1": "6 Ga (4 at 2.69 and 2 at 3.05 Å), 2 Ag at 2.86 Å and 3 Ba (1 at 3.45 and 2 at 3.54 Å)", "Ag2": "4 Ga (2 at 2.63 and 2 at 2.78 Å), 3 Ag (1 at 2.86 and 2 at 3.07 Å) and 4 Ba (1 at 3.43, 2 at 3.52 and 1 at 4.05 Å)", "Ag3": "5 Ga (2 at 2.63, 1 at 2.67 and 2 at 2.83 Å), 2 Ag at 3.07 Å and 4 Ba (3 at 3.48 and 1 at 4.12 Å) [1 more Ag at 4.11 Å]", "Ga1": "4 Ag (2 at 2.67 and 2 at 3.05 Å), 4 Ga at 2.74 Å and 3 Ba (1 at 3.50 and 2 at 3.52 Å)", "Ga2": "5 Ag at 2.63 to 2.83 Å, 3 Ga (1 at 2.74, 1 at 2.76 and 1 at 2.77 Å) and 4 Ba at 3.78 to 3.94 Å"}, "lowest_mixture_of_other_formulas": [{"formula": "BaAgGa3", "space_group": "Cmcm", "share_of_atoms": 0.694, "formation_energy_eV_per_atom": -0.433, "structure_is_by_analogy": true}, {"formula": "BaAg13", "space_group": "Fm-3c", "share_of_atoms": 0.243, "formation_energy_eV_per_atom": -0.075, "structure_is_by_analogy": true}, {"formula": "BaAg5", "space_group": "P6/mmm", "share_of_atoms": 0.062, "formation_energy_eV_per_atom": -0.164, "structure_is_from": "the Materials Project"}], "energy_above_that_mixture_meV_per_atom": 31}, "notes_on_the_results": {"notes": ["The relaxed crystal is itself among the listed phases, one built by analogy with a form of Ba₂Ag₅Al₅.", "No lower state came from starting with parallel spins."]}, "run_times": {"relaxation_and_ground_state": ["The learned potential PET-MAD, first guess at the structure, which DFT may not use (12 atoms): 12 s on 4 vCPUs (Intel Xeon).", "r²SCAN single point, 4 runs (12 atoms): from 17 s (120 k-points, light settings) to 33 s (120 k-points, spin-polarised, light settings) on 4 vCPUs, summing to 96 s.", "r²SCAN single point (12 atoms, 360 k-points): 14 s on 16 vCPUs (AMD EPYC).", "r²SCAN relaxation (12 atoms, 180 k-points, 5 steps): 17 s on 16 vCPUs (AMD EPYC).", "r²SCAN single point with band energies (12 atoms, 180 k-points, bands at 144 k-points): 28 s on 16 vCPUs (AMD EPYC).", "Together these used 23 vCPU-minutes."]}}